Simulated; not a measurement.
{"material": "amorphous Zn₀.₉Hf₀.₁O₁.₁ on Ge", "family": "amorphous insulators on silicon, germanium and other cubic channels", "design": {"channel": "Ge", "host": "Zn", "guest": "Hf", "share": 0.1, "nitrogen": 0}, "what": "one cell of amorphous Zn₀.₉Hf₀.₁O₁.₁", "formula": "Hf6Zn58O70", "method": "Quenched from the melt with the learned potential PET-MAD, which also gave the vibrations, and relaxed with its cell in r²SCAN (our DFT code). The gap with vibrations is from one snapshot, so its difference from the gap at rest is noisy. A gap is at Γ. It passes over one filled level for every 20 anions, and up to as many empty ones that are spread over fewer than ten atoms. The optical permittivity is from r²SCAN in VASP.", "check_against_measurements": {"summary": "This method failed its check, against internal photoemission from one group on 12 channels and photoemission from seven groups on silicon. Between channels, a change in the insulator's conduction edge over the channel's valence edge was 0.68 eV off (root mean square), where 0.5 was allowed and predicting no change gives 0.70. A change of insulator was 0.69 eV off for electrons, against 0.64, and 0.87 for holes, against 0.92. Without silica, both were about twice as far off as predicting no change. Against internal photoemission, the conduction edges of insulators other than silica lay 0.5 eV too low on silicon, on average, and 0.5 eV too high on germanium. Barriers for holes were 0.7 eV too high on average, and Al₂O₃'s and HfO₂'s on silicon 0.9 to 2.3 eV too high. Nine of the alloy channels weren't compared, SiGe among them. The channel's gap, which the barrier for electrons subtracts, is unchecked, as are the density, the permittivity and the bonds.", "properties": {}}, "caveats": ["By our own rule, a cell is partly crystallised if its cations' strongest Bragg peak is over half a perfect crystal's. Glassy ones have 0.15 to 0.4 of it, and some lie between.", "The hybrid's gaps of these glasses can miss those of real films by about 2 eV either way. Silica's is 9.9 eV against a measured 8.9 (Afanas'ev and Stesmans, 2000)."], "quench_ps": 15.0, "partly_crystallised": false, "density_g_cm3": 5.899, "optical_permittivity_zz": 4.12, "gap_ev": {"r2scan": 1.677, "hse06": 2.879, "dielectric_dependent_pbe0": 3.533, "dielectric_dependent_pbe0_with_vibrations": 3.54}, "cations": {"Hf": {"anions_around": 5.833, "median_bond_angstrom": 2.098}, "Zn": {"anions_around": 3.914, "median_bond_angstrom": 1.975}}, "largest_force_left_ev_angstrom": 0.055, "structure_from_learned_potential": {"lattice_angstrom": [[11.886, 0.0, 0.0], [0.0, 11.886, 0.0], [0.0, 0.0, 11.886]], "sites_fractional": [["Hf", 0.9723, 0.1533, 0.7206], ["O", 0.3371, 0.6451, 0.6978], ["O", 0.5476, 0.043, 0.368], ["Hf", 0.1088, 0.3917, 0.7295], ["O", 0.7705, 0.6943, 0.1404], ["O", 0.0701, 0.2434, 0.3484], ["O", 0.7808, 0.6009, 0.7875], ["O", 0.5738, 0.0662, 0.8394], ["Zn", 0.9246, 0.2257, 0.4415], ["Zn", 0.5613, 0.471, 0.2524], ["O", 0.715, 0.4453, 0.5717], ["Zn", 0.3851, 0.2768, 0.6497], ["Zn", 0.1742, 0.1622, 0.5668], ["Zn", 0.6191, 0.6791, 0.7871], ["O", 0.7991, 0.9352, 0.8463], ["O", 0.1905, 0.1593, 0.9972], ["Zn", 0.3039, 0.515, 0.5548], ["Hf", 0.1639, 0.6917, 0.7105], ["O", 0.4051, 0.5316, 0.2156], ["Zn", 0.4873, 0.8827, 0.379], ["Zn", 0.2471, 0.2362, 0.8672], ["O", 0.315, 0.2217, 0.5151], ["O", 0.9988, 0.9978, 0.2978], ["Hf", 0.9961, 0.3757, 0.2318], ["Zn", 0.216, 0.2238, 0.1523], ["O", 0.425, 0.022, 0.6428], ["O", 0.535, 0.7469, 0.2943], ["Zn", 0.0582, 0.9402, 0.5687], ["Zn", 0.9131, 0.0935, 0.1865], ["Zn", 0.0258, 0.8821, 0.188], ["O", 0.9327, 0.1626, 0.8962], ["O", 0.3914, 0.7673, 0.0568], ["O", 0.6467, 0.9612, 0.6033], ["O", 0.8909, 0.6074, 0.499], ["Zn", 0.2545, 0.7534, 0.473], ["Zn", 0.8152, 0.4933, 0.4095], ["Zn", 0.2861, 0.4299, 0.2499], ["O", 0.2933, 0.4161, 0.6931], ["Zn", 0.4161, 0.6412, 0.3391], ["O", 0.0383, 0.9922, 0.7435], ["Zn", 0.1263, 0.7311, 0.9944], ["O", 0.9206, 0.8809, 0.5172], ["O", 0.348, 0.4989, 0.9595], ["Zn", 0.6915, 0.7014, 0.2858], ["Zn", 0.1867, 0.4679, 0.011], ["O", 0.1637, 0.3761, 0.1555], ["Zn", 0.703, 0.282, 0.0559], ["Zn", 0.5075, 0.8274, 0.1515], ["Zn", 0.9359, 0.6348, 0.836], ["O", 0.1318, 0.3582, 0.9068], ["O", 0.4029, 0.8244, 0.5077], ["O", 0.0046, 0.1435, 0.5549], ["Zn", 0.7839, 0.8455, 0.0979], ["Zn", 0.9216, 0.8718, 0.7766], ["Zn", 0.3792, 0.5226, 0.7984], ["O", 0.9044, 0.9496, 0.089], ["Hf", 0.6399, 0.0714, 0.2206], ["Zn", 0.4662, 0.7, 0.6063], ["Zn", 0.3778, 0.0727, 0.2355], ["O", 0.8629, 0.3564, 0.3417], ["Zn", 0.767, 0.5216, 0.0958], ["O", 0.3048, 0.9708, 0.8882], ["O", 0.5494, 0.231, 0.6033], ["Zn", 0.7107, 0.0252, 0.7447], ["O", 0.7635, 0.8166, 0.3796], ["Zn", 0.3084, 0.9551, 0.5589], ["O", 0.9993, 0.7476, 0.729], ["O", 0.1941, 0.8509, 0.6344], ["Zn", 0.5246, 0.9004, 0.6924], ["O", 0.9488, 0.3282, 0.7405], ["O", 0.5436, 0.3073, 0.9943], ["Zn", 0.1604, 0.3451, 0.4349], ["Hf", 0.7062, 0.2794, 0.6217], ["O", 0.7644, 0.2149, 0.4784], ["Zn", 0.5921, 0.0313, 0.9934], ["Zn", 0.2165, 0.0061, 0.036], ["O", 0.2613, 0.7137, 0.3161], ["O", 0.803, 0.1493, 0.6935], ["O", 0.1573, 0.8657, 0.0912], ["Zn", 0.3716, 0.8096, 0.8991], ["O", 0.6407, 0.2442, 0.2104], ["O", 0.5473, 0.5371, 0.8359], ["O", 0.7832, 0.401, 0.9761], ["O", 0.3926, 0.9146, 0.2494], ["Zn", 0.6983, 0.2899, 0.3535], ["Zn", 0.5103, 0.47, 0.9882], ["O", 0.964, 0.2371, 0.1325], ["O", 0.1825, 0.6102, 0.0967], ["O", 0.3935, 0.2248, 0.8043], ["O", 0.4472, 0.5825, 0.4922], ["O", 0.7268, 0.1175, 0.0508], ["Zn", 0.5538, 0.2372, 0.8487], ["Zn", 0.4075, 0.0609, 0.8026], ["O", 0.0019, 0.7348, 0.2666], ["O", 0.0729, 0.4949, 0.3364], ["Zn", 0.2769, 0.8218, 0.1913], ["Zn", 0.7776, 0.5952, 0.6231], ["Zn", 0.1786, 0.9262, 0.7933], ["Zn", 0.8441, 0.3016, 0.8651], ["O", 0.2182, 0.0722, 0.2038], ["O", 0.9702, 0.698, 0.9792], ["Zn", 0.4061, 0.2982, 0.4032], ["Zn", 0.9166, 0.7487, 0.4105], ["Zn", 0.8464, 0.0407, 0.9636], ["O", 0.0869, 0.5523, 0.7759], ["O", 0.6376, 0.9204, 0.1193], ["O", 0.2115, 0.7676, 0.8594], ["Zn", 0.4805, 0.2583, 0.13], ["O", 0.4922, 0.0917, 0.1153], ["Zn", 0.9356, 0.6596, 0.1318], ["O", 0.6781, 0.5523, 0.35], ["Zn", 0.8628, 0.9665, 0.3922], ["Zn", 0.7114, 0.8299, 0.5304], ["O", 0.3652, 0.2587, 0.2402], ["Zn", 0.0434, 0.2379, 0.9908], ["Zn", 0.354, 0.6128, 0.0816], ["O", 0.6416, 0.7052, 0.6172], ["O", 0.7881, 0.0682, 0.2931], ["Zn", 0.5458, 0.0822, 0.53], ["O", 0.6115, 0.5045, 0.1071], ["O", 0.1711, 0.6331, 0.5429], ["Zn", 0.1293, 0.0811, 0.3406], ["O", 0.0832, 0.4038, 0.5641], ["Zn", 0.6976, 0.4702, 0.8484], ["O", 0.1815, 0.0171, 0.4832], ["Zn", 0.5849, 0.4997, 0.4831], ["Zn", 0.0426, 0.5443, 0.4919], ["O", 0.551, 0.3674, 0.3838], ["O", 0.6862, 0.3157, 0.7906], ["O", 0.5062, 0.7962, 0.8065], ["O", 0.2948, 0.4274, 0.4121], ["O", 0.9176, 0.497, 0.1506], ["O", 0.1465, 0.2124, 0.7263], ["Zn", 0.1324, 0.6258, 0.2587]]}, "structure_after_r2scan": {"lattice_angstrom": [[11.679, 0.033, 0.162], [0.033, 12.168, 0.095], [0.162, 0.095, 11.853]], "sites_fractional": [["Hf", 0.9792, 0.1544, 0.7202], ["O", 0.3414, 0.6483, 0.7023], ["O", 0.5424, 0.0384, 0.3689], ["Hf", 0.1086, 0.3936, 0.7298], ["O", 0.7678, 0.6979, 0.1372], ["O", 0.069, 0.2454, 0.3434], ["O", 0.7802, 0.5983, 0.7888], ["O", 0.5736, 0.0686, 0.841], ["Zn", 0.9267, 0.2224, 0.4367], ["Zn", 0.5631, 0.4755, 0.2499], ["O", 0.7147, 0.4448, 0.5695], ["Zn", 0.3883, 0.2767, 0.6509], ["Zn", 0.1822, 0.1631, 0.5613], ["Zn", 0.6153, 0.6781, 0.7926], ["O", 0.7986, 0.9388, 0.8514], ["O", 0.189, 0.1626, 0.0015], ["Zn", 0.3016, 0.5095, 0.5496], ["Hf", 0.1668, 0.6905, 0.7127], ["O", 0.4037, 0.5344, 0.2151], ["Zn", 0.4888, 0.8801, 0.375], ["Zn", 0.2449, 0.2388, 0.8688], ["O", 0.3306, 0.2106, 0.5184], ["O", 0.9991, 0.9988, 0.2992], ["Hf", 0.9924, 0.379, 0.2262], ["Zn", 0.2151, 0.2258, 0.1553], ["O", 0.4248, 0.0129, 0.6477], ["O", 0.5342, 0.7457, 0.2924], ["Zn", 0.0571, 0.936, 0.57], ["Zn", 0.9144, 0.0945, 0.187], ["Zn", 0.0242, 0.883, 0.1921], ["O", 0.9362, 0.163, 0.8962], ["O", 0.3918, 0.7636, 0.059], ["O", 0.6513, 0.9617, 0.6072], ["O", 0.8875, 0.6089, 0.4986], ["Zn", 0.2538, 0.7536, 0.473], ["Zn", 0.8151, 0.4942, 0.4119], ["Zn", 0.2908, 0.4258, 0.2477], ["O", 0.2983, 0.4162, 0.6913], ["Zn", 0.4143, 0.6416, 0.3361], ["O", 0.0395, 0.9926, 0.7407], ["Zn", 0.1233, 0.7375, 0.9966], ["O", 0.9173, 0.879, 0.5177], ["O", 0.346, 0.4998, 0.96], ["Zn", 0.6938, 0.7023, 0.2874], ["Zn", 0.1826, 0.4697, 0.0103], ["O", 0.1636, 0.3778, 0.1546], ["Zn", 0.7072, 0.2788, 0.057], ["Zn", 0.5103, 0.8245, 0.1485], ["Zn", 0.9344, 0.6359, 0.8386], ["O", 0.1287, 0.3602, 0.9076], ["O", 0.4036, 0.821, 0.5056], ["O", 0.0128, 0.1498, 0.5537], ["Zn", 0.787, 0.8459, 0.0916], ["Zn", 0.9221, 0.8705, 0.7831], ["Zn", 0.3798, 0.521, 0.796], ["O", 0.9065, 0.9525, 0.0914], ["Hf", 0.6392, 0.07, 0.2203], ["Zn", 0.4687, 0.6974, 0.5999], ["Zn", 0.3763, 0.0632, 0.2332], ["O", 0.8572, 0.3626, 0.3373], ["Zn", 0.7692, 0.5204, 0.09], ["O", 0.301, 0.9707, 0.8893], ["O", 0.5542, 0.2256, 0.6038], ["Zn", 0.7145, 0.0283, 0.745], ["O", 0.7605, 0.8168, 0.381], ["Zn", 0.3108, 0.9494, 0.5604], ["O", 0.9996, 0.749, 0.7325], ["O", 0.1925, 0.8454, 0.631], ["Zn", 0.5295, 0.8986, 0.701], ["O", 0.9489, 0.3269, 0.7373], ["O", 0.5458, 0.3087, 0.996], ["Zn", 0.1466, 0.3534, 0.4276], ["Hf", 0.7093, 0.2793, 0.6208], ["O", 0.7684, 0.2163, 0.4766], ["Zn", 0.5943, 0.0292, 0.9932], ["Zn", 0.2133, 0.0108, 0.0382], ["O", 0.2565, 0.7118, 0.3166], ["O", 0.8068, 0.1519, 0.6941], ["O", 0.1577, 0.8689, 0.0914], ["Zn", 0.3703, 0.8119, 0.9027], ["O", 0.6405, 0.2388, 0.2118], ["O", 0.5474, 0.5349, 0.8334], ["O", 0.786, 0.397, 0.9745], ["O", 0.3908, 0.9094, 0.247], ["Zn", 0.6988, 0.2899, 0.3509], ["Zn", 0.5087, 0.4665, 0.9877], ["O", 0.9559, 0.2408, 0.135], ["O", 0.1765, 0.6116, 0.094], ["O", 0.3948, 0.2235, 0.8063], ["O", 0.4451, 0.5811, 0.4898], ["O", 0.7269, 0.1177, 0.0499], ["Zn", 0.5545, 0.235, 0.8538], ["Zn", 0.4056, 0.0634, 0.8038], ["O", 0.9997, 0.7351, 0.2657], ["O", 0.0665, 0.4941, 0.3362], ["Zn", 0.276, 0.8177, 0.19], ["Zn", 0.7715, 0.5926, 0.6244], ["Zn", 0.1785, 0.9227, 0.7928], ["Zn", 0.8427, 0.2974, 0.8626], ["O", 0.2176, 0.0755, 0.2056], ["O", 0.9647, 0.7075, 0.9777], ["Zn", 0.4061, 0.2953, 0.4016], ["Zn", 0.9141, 0.7486, 0.4118], ["Zn", 0.8504, 0.0416, 0.9643], ["O", 0.0879, 0.5516, 0.7766], ["O", 0.6383, 0.9226, 0.1182], ["O", 0.2117, 0.7697, 0.8588], ["Zn", 0.4812, 0.2559, 0.1324], ["O", 0.4911, 0.0939, 0.1159], ["Zn", 0.934, 0.6621, 0.1322], ["O", 0.6785, 0.5537, 0.347], ["Zn", 0.8583, 0.9625, 0.3904], ["Zn", 0.7183, 0.8326, 0.5378], ["O", 0.3603, 0.2659, 0.2396], ["Zn", 0.0397, 0.2418, 0.9922], ["Zn", 0.351, 0.6125, 0.0793], ["O", 0.6407, 0.7073, 0.6205], ["O", 0.786, 0.0682, 0.2953], ["Zn", 0.5422, 0.0794, 0.5326], ["O", 0.6118, 0.5074, 0.1012], ["O", 0.1742, 0.6311, 0.5454], ["Zn", 0.1289, 0.0801, 0.3456], ["O", 0.0841, 0.4111, 0.565], ["Zn", 0.6986, 0.4662, 0.8467], ["O", 0.1843, 0.0156, 0.4852], ["Zn", 0.5823, 0.4951, 0.4796], ["Zn", 0.0424, 0.5497, 0.4939], ["O", 0.5511, 0.3693, 0.3797], ["O", 0.6859, 0.3161, 0.7894], ["O", 0.5154, 0.8015, 0.8212], ["O", 0.2921, 0.4202, 0.4123], ["O", 0.9214, 0.5012, 0.1411], ["O", 0.1511, 0.2175, 0.7253], ["Zn", 0.1304, 0.6234, 0.2581]]}, "run_times": ["r²SCAN and HSE06 on the channel's crystal in our DFT code (8 atoms): 44 s on 16 vCPUs (Intel Xeon).", "melt, quench and vibrations of the glass with PET-MAD, 6 runs (134 atoms): 1,139 to 3,505 s each on 4 vCPUs (AMD EPYC, Intel Xeon).", "r²SCAN relaxation of the glass in our DFT code, 6 runs (134 atoms): 157 to 312 s each on 16 vCPUs (AMD EPYC, Intel Xeon).", "levels of the glass in our DFT code, once with HSE06 and twice with dielectric-dependent PBE0, 6 runs (134 atoms): 590 to 1,061 s each on 16 vCPUs (AMD EPYC, Intel Xeon).", "melt and quench of the insulator on the channel with PET-MAD, 10 runs (268 atoms): 628 to 1,783 s each on 16 vCPUs (AMD EPYC, Intel Xeon).", "r²SCAN relaxation of the stack in our DFT code, 10 runs (268 atoms): 298 to 1,654 s each on 16 vCPUs (AMD EPYC, Intel Xeon)."]}